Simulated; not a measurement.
{"formula": "CaCrO4", "space_group": "I4_1/amd", "property": "electronic permittivity and Born charges", "method": {"name": "HSE06 perturbation theory, with the ions held, on the structure from r²SCAN", "program": "dft", "known_error": "In our tests of HSE06 on 19 crystals without moments, the electronic permittivity was typically 2% from the measured one, and at worst 35% too low."}, "notes": ["The indices and the reflectance, at normal incidence, hold well below the gap and above the vibrations, and the polarisability is by Clausius and Mossotti's relation. A single permittivity is a mean over directions, and the single index and the reflectance follow from the mean electronic permittivity. The principal indices are listed lowest first, and the birefringence is their spread.", "Tensors have x along a and y in the plane of a and b, and a Born tensor is that of the atom at its site's listed position, with a row for each direction of the field.", "The structure's stability wasn't tested in HSE06.", "The remaining notes are on the crystal's structure and ground state.", "In a chromate or an alkali metal's vanadate, the gap in r²SCAN can be too wide, as four were by 15 to 23% in our tests."], "structure": {"origin_choice": 2, "cell": {"a": 7.23, "c": 6.254}, "sites": [["Ca", "4a", 0, 0.75, 0.125], ["Cr", "4b", 0, 0.25, 0.375], ["O", "16h", 0, 0.0702, 0.2154]], "relaxed_in": "r²SCAN", "starting_structure": "a measured one from the Crystallography Open Database"}, "values": {"electronic_permittivity": 3.26, "refractive_index": 1.81, "principal_refractive_indices": [1.772, 1.772, 1.87], "birefringence": 0.098, "reflectance_below_the_gap": 0.082, "electronic_polarisability_Å3_per_formula_unit": 8.38, "electronic_permittivity_tensor": [[3.14, 0, 0], [0, 3.14, 0], [0, 0, 3.5]], "born_charges_e": [{"site": "Ca", "mean": 2.88, "tensor": [[2.62, 0, 0], [0, 2.62, 0], [0, 0, 3.39]]}, {"site": "Cr", "mean": 3.33, "tensor": [[3.21, 0, 0], [0, 3.21, 0], [0, 0, 3.57]]}, {"site": "O", "mean": -1.55, "tensor": [[-0.61, 0, 0], [0, -2.31, -1.16], [0, -1.07, -1.74]]}]}, "ground_state": {"method": "r²SCAN", "program": "dft", "energy_above_hull_meV_per_atom": 0, "magnetic_order": "none"}, "run_times": {"this_property": ["HSE06 single point (12 atoms, 3×3×3 k-mesh): 11 s on 16 vCPUs (AMD EPYC).", "HSE06 DFPT permittivity and Born charges with their ground state (12 atoms, 3×3×3 k-mesh): 94 s on 16 vCPUs (AMD EPYC).", "Together these used 28 vCPU-minutes."]}}